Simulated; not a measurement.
{"formula": "MgTiN2", "space_group": "I4_1/amd", "property": "electronic permittivity and Born charges", "method": {"name": "HSE06 perturbation theory, with the ions held, on the structure from r²SCAN", "program": "dft", "known_error": "In our tests of HSE06 on 19 crystals without moments, the electronic permittivity was typically 2% from the measured one, and at worst 35% too low."}, "notes": ["The indices and the reflectance, at normal incidence, hold well below the gap and above the vibrations, and the polarisability is by Clausius and Mossotti's relation. A single permittivity is a mean over directions, and the single index and the reflectance follow from the mean electronic permittivity. The principal indices are listed lowest first, and the birefringence is their spread.", "Tensors have x along a and y in the plane of a and b, and a Born tensor is that of the atom at its site's listed position, with a row for each direction of the field."], "caution": "Some of these results are doubtful; see the notes after them.", "structure": {"origin_choice": 2, "cell": {"a": 4.238, "c": 8.628}, "sites": [["Mg", "4a", 0, 0.75, 0.125], ["Ti", "4b", 0, 0.25, 0.375], ["N", "8e", 0, 0.25, 0.1373]], "relaxed_in": "r²SCAN", "starting_structure": "a calculated one from the Alexandria database"}, "values": {"electronic_permittivity": 9.47, "refractive_index": 3.08, "principal_refractive_indices": [2.973, 3.127, 3.127], "birefringence": 0.154, "reflectance_below_the_gap": 0.259, "electronic_polarisability_Å3_per_formula_unit": 6.83, "electronic_permittivity_tensor": [[9.78, 0, 0], [0, 9.78, 0], [0, 0, 8.84]], "born_charges_e": [{"site": "Mg", "mean": 1.94, "tensor": [[1.76, 0, 0], [0, 1.76, 0], [0, 0, 2.3]]}, {"site": "Ti", "mean": 6.26, "tensor": [[6.63, 0, 0], [0, 6.63, 0], [0, 0, 5.53]]}, {"site": "N", "mean": -4.1, "tensor": [[-5.82, 0, 0], [0, -2.56, 0], [0, 0, -3.92]]}]}, "ground_state": {"method": "r²SCAN", "program": "dft", "energy_above_hull_meV_per_atom": 38, "magnetic_order": "none"}, "notes_on_the_results": {"notes": ["Where the gap without exact exchange is narrow or closed, as it is here, HSE06's electronic permittivity can be far off.", "The structure's stability wasn't tested in HSE06. In r²SCAN a vibration at Γ is imaginary, at 162i cm⁻¹.", "The remaining notes are on the crystal's structure and ground state.", "The crystal lies 38 meV per atom above another structure of this formula, one from the Materials Project in space group R-3m.", "In r²SCAN, a gap as narrow as this crystal's is often half the real one, or less."]}, "run_times": {"this_property": ["HSE06 single point (8 atoms, 5×5×5 k-mesh): 7 s on 16 vCPUs (AMD EPYC).", "HSE06 DFPT permittivity and Born charges with their ground state (8 atoms, 5×5×5 k-mesh, 8×8×8 k-mesh for the field's response in a reduced basis, 10×10×10 k-mesh for the sum of the electric susceptibility, 3×3×3 k-mesh for the exact exchange in that response): 5.2 min on 16 vCPUs (AMD EPYC).", "Together these used 86 vCPU-minutes."]}}